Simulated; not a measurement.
{"material": "amorphous Ta₀.₈Si₀.₂O₁.₄₆N₀.₆₃ on GaN", "family": "amorphous insulators on GaN and silicon carbide", "design": {"channel": "GaN", "host": "Ta", "guest": "Si", "share": 0.2, "nitrogen": 0.3}, "what": "one periodic stack of amorphous Ta₀.₈Si₀.₂O₁.₄₆N₀.₆₃ and GaN(0001), with two interfaces", "formula": "Ga120Ta28H18N144O57Si7", "method": "Quenched from the melt with the learned potential PET-MAD, and partly relaxed in r²SCAN with the channel's inner planes held. The barriers use this stack's line-up, HSE06 edges for the channel, and dielectric-dependent PBE0 edges for the vibrating glass. The channel is two mirrored halves, whose backs are capped with hydrogen and face each other across a gap.", "check_against_measurements": {"summary": "Barriers for holes were compared with 18 photoemission values from three groups, mostly of simple oxides on GaN. A change of insulator within one group's values was 0.63 eV off, against 1.03 eV for predicting no change, but among the metal oxides alone it was hardly better than predicting no change. Barriers for electrons failed the same check (1.6 eV off, no better than no change), and oxynitrides, the interface's own dipole and the other properties are unchecked.", "properties": {"barrier for holes": {"bar": "missed, with an error in a change of 0.63 eV, where 0.5 was allowed and predicting no change gives 1.03", "least_change_taken_as_resolved": "0.65 eV"}}, "failed": {"barrier for electrons": "an error in a change of 1.63 eV, against a bar of 0.50 and 1.60 for predicting no change"}}, "known_limit": "Against 12 measured cases on GaN and SiC, ten of this method's conduction edges were within about 0.8 eV, as often high as low. MgO's was about 3 eV too low, and that of an oxide of Al and Ti 1.5 eV too high. So a change in the barrier for electrons between insulators was no better than predicting none.", "caveats": ["By our own rule, a cell is partly crystallised if its cations' strongest Bragg peak is over half a perfect crystal's. Glassy ones have 0.15 to 0.4 of it, and some lie between.", "The hybrid's gaps of these glasses can miss those of real films by about 2 eV either way. Silica's is 9.9 eV against a measured 8.9 (Afanas'ev and Stesmans, 2000), and MgO's barriers on GaN are 2.3 eV for holes and 0.1 for electrons, against a measured 1.2 and 2.8 (Supardan and colleagues, 2019)."], "against_photoemission": "This very pair wasn't compared. In the check's Ta₂O₅ on GaN, the insulator's conduction edge over the channel's valence edge is 0.78 eV above one group's measured value, and the barrier for holes is 0.44 eV above one group's measured value. Nitrogen moves the valence edge, and this design may miss by another amount.", "quench_ps": 13.8, "partly_crystallised": false, "strongest_bragg_peak_of_the_cations": 0.328, "barriers_ev": {"electrons": 0.889, "holes": 0.082}, "r2scan_gap_at_one_k_point_ev": 1.658, "largest_force_left_ev_angstrom": 0.249, "structure_from_learned_potential": {"lattice_angstrom": [[9.567, 5.524, 0.0], [-9.567, 5.524, 0.0], [0.0, 0.0, 46.074]], "sites_fractional": [["Ga", 0.0076, 0.5036, 0.6129], ["Ga", 0.1732, 0.8403, 0.6108], ["Ga", 0.0013, 0.001, 0.6094], ["Ga", 0.1659, 0.3314, 0.607], ["Ga", 0.3339, 0.6682, 0.6017], ["Ga", 0.335, 0.1702, 0.6079], ["Ga", 0.5022, 0.5017, 0.6084], ["Ga", 0.666, 0.8369, 0.6089], ["Ga", 0.5026, 0.0053, 0.6051], ["Ga", 0.6725, 0.3403, 0.6091], ["Ga", 0.8357, 0.6704, 0.6098], ["Ga", 0.8378, 0.1717, 0.6105], ["N", 0.1648, 0.6707, 0.5951], ["N", 0.3354, 0.0034, 0.5939], ["N", 0.1662, 0.1634, 0.5937], ["N", 0.3347, 0.4986, 0.594], ["N", 0.5037, 0.839, 0.5928], ["N", 0.5044, 0.3363, 0.5945], ["N", 0.6667, 0.6706, 0.5952], ["N", 0.8344, 0.0027, 0.596], ["N", 0.6715, 0.1717, 0.5955], ["N", 0.842, 0.5068, 0.5957], ["N", 0.0044, 0.8364, 0.5963], ["N", 0.0018, 0.3377, 0.5949], ["Ga", 0.1634, 0.6667, 0.5526], ["Ga", 0.3325, 0.9999, 0.5521], ["Ga", 0.1663, 0.1654, 0.5521], ["Ga", 0.3337, 0.4982, 0.5516], ["Ga", 0.5019, 0.835, 0.551], ["Ga", 0.5009, 0.3335, 0.5525], ["Ga", 0.6668, 0.6672, 0.5528], ["Ga", 0.8338, 0.0009, 0.5531], ["Ga", 0.6684, 0.1683, 0.5526], ["Ga", 0.8354, 0.5013, 0.5534], ["Ga", 0.0008, 0.8338, 0.5534], ["Ga", 0.9998, 0.3345, 0.5529], ["N", 0.0, 0.5, 0.5387], ["N", 0.1667, 0.8333, 0.5387], ["N", 0.0, 0.0, 0.5387], ["N", 0.1667, 0.3333, 0.5387], ["N", 0.3333, 0.6667, 0.5387], ["N", 0.3333, 0.1667, 0.5387], ["N", 0.5, 0.5, 0.5387], ["N", 0.6667, 0.8333, 0.5387], ["N", 0.5, 0.0, 0.5387], ["N", 0.6667, 0.3333, 0.5387], ["N", 0.8333, 0.6667, 0.5387], ["N", 0.8333, 0.1667, 0.5387], ["Ga", 0.0, 0.5, 0.4962], ["Ga", 0.1667, 0.8333, 0.4962], ["Ga", 0.0, 0.0, 0.4962], ["Ga", 0.1667, 0.3333, 0.4962], ["Ga", 0.3333, 0.6667, 0.4962], ["Ga", 0.3333, 0.1667, 0.4962], ["Ga", 0.5, 0.5, 0.4962], ["Ga", 0.6667, 0.8333, 0.4962], ["Ga", 0.5, 0.0, 0.4962], ["Ga", 0.6667, 0.3333, 0.4962], ["Ga", 0.8333, 0.6667, 0.4962], ["Ga", 0.8333, 0.1667, 0.4962], ["N", 0.1667, 0.6667, 0.4823], ["N", 0.3333, 1.0, 0.4823], ["N", 0.1667, 0.1667, 0.4823], ["N", 0.3333, 0.5, 0.4823], ["N", 0.5, 0.8333, 0.4823], ["N", 0.5, 0.3333, 0.4823], ["N", 0.6667, 0.6667, 0.4823], ["N", 0.8333, 1.0, 0.4823], ["N", 0.6667, 0.1667, 0.4823], ["N", 0.8333, 0.5, 0.4823], ["N", 0.0, 0.8333, 0.4823], ["N", 1.0, 0.3333, 0.4823], ["Ga", 0.1667, 0.6667, 0.4399], ["Ga", 0.3333, 1.0, 0.4399], ["Ga", 0.1667, 0.1667, 0.4399], ["Ga", 0.3333, 0.5, 0.4399], ["Ga", 0.5, 0.8333, 0.4399], ["Ga", 0.5, 0.3333, 0.4399], ["Ga", 0.6667, 0.6667, 0.4399], ["Ga", 0.8333, 1.0, 0.4399], ["Ga", 0.6667, 0.1667, 0.4399], ["Ga", 0.8333, 0.5, 0.4399], ["Ga", 0.0, 0.8333, 0.4399], ["Ga", 1.0, 0.3333, 0.4399], ["N", 0.0, 0.5, 0.426], ["N", 0.1667, 0.8333, 0.426], ["N", 0.0, 0.0, 0.426], ["N", 0.1667, 0.3333, 0.426], ["N", 0.3333, 0.6667, 0.426], ["N", 0.3333, 0.1667, 0.426], ["N", 0.5, 0.5, 0.426], ["N", 0.6667, 0.8333, 0.426], ["N", 0.5, 0.0, 0.426], ["N", 0.6667, 0.3333, 0.426], ["N", 0.8333, 0.6667, 0.426], ["N", 0.8333, 0.1667, 0.426], ["Ga", 0.0, 0.5, 0.3835], ["Ga", 0.1667, 0.8333, 0.3835], ["Ga", 0.0, 0.0, 0.3835], ["Ga", 0.1667, 0.3333, 0.3835], ["Ga", 0.3333, 0.6667, 0.3835], ["Ga", 0.3333, 0.1667, 0.3835], ["Ga", 0.5, 0.5, 0.3835], ["Ga", 0.6667, 0.8333, 0.3835], ["Ga", 0.5, 0.0, 0.3835], ["Ga", 0.6667, 0.3333, 0.3835], ["Ga", 0.8333, 0.6667, 0.3835], ["Ga", 0.8333, 0.1667, 0.3835], ["N", 0.1667, 0.6667, 0.3696], ["N", 0.3333, 1.0, 0.3696], ["N", 0.1667, 0.1667, 0.3696], ["N", 0.3333, 0.5, 0.3696], ["N", 0.5, 0.8333, 0.3696], ["N", 0.5, 0.3333, 0.3696], ["N", 0.6667, 0.6667, 0.3696], ["N", 0.8333, 1.0, 0.3696], ["N", 0.6667, 0.1667, 0.3696], ["N", 0.8333, 0.5, 0.3696], ["N", 0.0, 0.8333, 0.3696], ["N", 1.0, 0.3333, 0.3696], ["H", 0.3333, 1.0, 0.3475], ["H", 0.1667, 0.1667, 0.3475], ["H", 0.3333, 0.5, 0.3475], ["H", 0.5, 0.8333, 0.3475], ["H", 0.6667, 0.6667, 0.3475], ["H", 0.6667, 0.1667, 0.3475], ["H", 0.8333, 0.5, 0.3475], ["H", 0.0, 0.8333, 0.3475], ["H", 1.0, 0.3333, 0.3475], ["Ga", 0.9994, 0.5014, 0.0001], ["Ga", 0.168, 0.8316, 0.9997], ["Ga", 0.0042, 0.9991, 0.999], ["Ga", 0.1609, 0.3354, 0.9996], ["Ga", 0.3354, 0.6721, 0.001], ["Ga", 0.3356, 0.1682, 0.9994], ["Ga", 0.4929, 0.5059, 0.9963], ["Ga", 0.674, 0.8379, 0.9994], ["Ga", 0.5016, 0.0011, 0.0076], ["Ga", 0.6673, 0.3403, 0.0017], ["Ga", 0.8357, 0.6684, 0.9974], ["Ga", 0.8388, 0.1667, 0.0015], ["N", 0.1678, 0.667, 0.0145], ["N", 0.3346, 0.0017, 0.0145], ["N", 0.1693, 0.17, 0.0125], ["N", 0.33, 0.5013, 0.0136], ["N", 0.5076, 0.8376, 0.0149], ["N", 0.4967, 0.3394, 0.0127], ["N", 0.6653, 0.6654, 0.0118], ["N", 0.8376, 0.9991, 0.0151], ["N", 0.6691, 0.17, 0.0136], ["N", 0.8355, 0.5057, 0.015], ["N", 0.0003, 0.832, 0.0141], ["N", 0.9979, 0.3351, 0.0154], ["Ga", 0.1664, 0.6664, 0.0563], ["Ga", 0.3313, 0.9999, 0.0572], ["Ga", 0.1663, 0.167, 0.0555], ["Ga", 0.3333, 0.4996, 0.0558], ["Ga", 0.5014, 0.8321, 0.0574], ["Ga", 0.499, 0.3351, 0.0556], ["Ga", 0.6668, 0.6656, 0.055], ["Ga", 0.8341, 0.9991, 0.0566], ["Ga", 0.6691, 0.1689, 0.0571], ["Ga", 0.8349, 0.5023, 0.0564], ["Ga", 0.9989, 0.8325, 0.0558], ["Ga", 0.0004, 0.3343, 0.0568], ["N", 0.0, 0.5, 0.0703], ["N", 0.1667, 0.8333, 0.0703], ["N", 0.0, 0.0, 0.0703], ["N", 0.1667, 0.3333, 0.0703], ["N", 0.3333, 0.6667, 0.0703], ["N", 0.3333, 0.1667, 0.0703], ["N", 0.5, 0.5, 0.0703], ["N", 0.6667, 0.8333, 0.0703], ["N", 0.5, 0.0, 0.0703], ["N", 0.6667, 0.3333, 0.0703], ["N", 0.8333, 0.6667, 0.0703], ["N", 0.8333, 0.1667, 0.0703], ["Ga", 0.0, 0.5, 0.1127], ["Ga", 0.1667, 0.8333, 0.1127], ["Ga", 0.0, 0.0, 0.1127], ["Ga", 0.1667, 0.3333, 0.1127], ["Ga", 0.3333, 0.6667, 0.1127], ["Ga", 0.3333, 0.1667, 0.1127], ["Ga", 0.5, 0.5, 0.1127], ["Ga", 0.6667, 0.8333, 0.1127], ["Ga", 0.5, 0.0, 0.1127], ["Ga", 0.6667, 0.3333, 0.1127], ["Ga", 0.8333, 0.6667, 0.1127], ["Ga", 0.8333, 0.1667, 0.1127], ["N", 0.1667, 0.6667, 0.1266], ["N", 0.3333, 1.0, 0.1266], ["N", 0.1667, 0.1667, 0.1266], ["N", 0.3333, 0.5, 0.1266], ["N", 0.5, 0.8333, 0.1266], ["N", 0.5, 0.3333, 0.1266], ["N", 0.6667, 0.6667, 0.1266], ["N", 0.8333, 1.0, 0.1266], ["N", 0.6667, 0.1667, 0.1266], ["N", 0.8333, 0.5, 0.1266], ["N", 0.0, 0.8333, 0.1266], ["N", 1.0, 0.3333, 0.1266], ["Ga", 0.1667, 0.6667, 0.1691], ["Ga", 0.3333, 1.0, 0.1691], ["Ga", 0.1667, 0.1667, 0.1691], ["Ga", 0.3333, 0.5, 0.1691], ["Ga", 0.5, 0.8333, 0.1691], ["Ga", 0.5, 0.3333, 0.1691], ["Ga", 0.6667, 0.6667, 0.1691], ["Ga", 0.8333, 1.0, 0.1691], ["Ga", 0.6667, 0.1667, 0.1691], ["Ga", 0.8333, 0.5, 0.1691], ["Ga", 0.0, 0.8333, 0.1691], ["Ga", 1.0, 0.3333, 0.1691], ["N", 0.0, 0.5, 0.183], ["N", 0.1667, 0.8333, 0.183], ["N", 0.0, 0.0, 0.183], ["N", 0.1667, 0.3333, 0.183], ["N", 0.3333, 0.6667, 0.183], ["N", 0.3333, 0.1667, 0.183], ["N", 0.5, 0.5, 0.183], ["N", 0.6667, 0.8333, 0.183], ["N", 0.5, 0.0, 0.183], ["N", 0.6667, 0.3333, 0.183], ["N", 0.8333, 0.6667, 0.183], ["N", 0.8333, 0.1667, 0.183], ["Ga", 0.0, 0.5, 0.2255], ["Ga", 0.1667, 0.8333, 0.2255], ["Ga", 0.0, 0.0, 0.2255], ["Ga", 0.1667, 0.3333, 0.2255], ["Ga", 0.3333, 0.6667, 0.2255], ["Ga", 0.3333, 0.1667, 0.2255], ["Ga", 0.5, 0.5, 0.2255], ["Ga", 0.6667, 0.8333, 0.2255], ["Ga", 0.5, 0.0, 0.2255], ["Ga", 0.6667, 0.3333, 0.2255], ["Ga", 0.8333, 0.6667, 0.2255], ["Ga", 0.8333, 0.1667, 0.2255], ["N", 0.1667, 0.6667, 0.2394], ["N", 0.3333, 1.0, 0.2394], ["N", 0.1667, 0.1667, 0.2394], ["N", 0.3333, 0.5, 0.2394], ["N", 0.5, 0.8333, 0.2394], ["N", 0.5, 0.3333, 0.2394], ["N", 0.6667, 0.6667, 0.2394], ["N", 0.8333, 1.0, 0.2394], ["N", 0.6667, 0.1667, 0.2394], ["N", 0.8333, 0.5, 0.2394], ["N", 0.0, 0.8333, 0.2394], ["N", 1.0, 0.3333, 0.2394], ["H", 0.3333, 1.0, 0.2615], ["H", 0.1667, 0.1667, 0.2615], ["H", 0.3333, 0.5, 0.2615], ["H", 0.5, 0.8333, 0.2615], ["H", 0.6667, 0.6667, 0.2615], ["H", 0.6667, 0.1667, 0.2615], ["H", 0.8333, 0.5, 0.2615], ["H", 0.0, 0.8333, 0.2615], ["H", 1.0, 0.3333, 0.2615], ["O", 0.6743, 0.3648, 0.8634], ["Ta", 0.3664, 0.1185, 0.9214], ["O", 0.2157, 0.2643, 0.8505], ["O", 0.8612, 0.7183, 0.8458], ["Ta", 0.7573, 0.2441, 0.9004], ["O", 0.7894, 0.4236, 0.9148], ["O", 0.4697, 0.5447, 0.9567], ["Ta", 0.278, 0.5524, 0.7892], ["O", 0.6297, 0.8525, 0.6488], ["O", 0.0867, 0.7695, 0.7516], ["O", 0.4843, 0.9925, 0.8441], ["O", 0.5828, 0.9362, 0.7317], ["Si", 0.6906, 0.4343, 0.7852], ["N", 0.1597, 0.8346, 0.9599], ["Ta", 0.6845, 0.7019, 0.9292], ["N", 0.2607, 0.136, 0.7958], ["O", 0.4845, 0.465, 0.8495], ["Ta", 0.3568, 0.2939, 0.8224], ["O", 0.5769, 0.947, 0.7881], ["N", 0.8081, 0.6828, 0.6496], ["O", 0.4195, 0.1936, 0.8505], ["N", 0.973, 0.4811, 0.9595], ["Ta", 0.5978, 0.1996, 0.838], ["Ta", 0.1554, 0.146, 0.8845], ["O", 0.0046, 0.4697, 0.8565], ["N", 0.6902, 0.2094, 0.7042], ["O", 0.5164, 0.7045, 0.9155], ["Ta", 0.235, 0.2432, 0.7623], ["O", 0.499, 0.4757, 0.6489], ["O", 0.9672, 0.7843, 0.7026], ["O", 0.3863, 0.2793, 0.7421], ["Ta", 0.8743, 0.0185, 0.936], ["O", 0.139, 0.3483, 0.7497], ["O", 0.7548, 0.0885, 0.9139], ["O", 0.2698, 0.703, 0.8692], ["N", 0.7181, 0.2001, 0.8075], ["Ta", 0.8429, 0.3456, 0.672], ["O", 0.2934, 0.8629, 0.7959], ["O", 0.1659, 0.8411, 0.8455], ["N", 0.0929, 0.4781, 0.7984], ["N", 0.7147, 0.3732, 0.6494], ["Si", 0.388, 0.6238, 0.9387], ["N", 0.3568, 0.2676, 0.903], ["O", 0.86, 0.1356, 0.9637], ["O", 0.789, 0.9076, 0.8007], ["N", 0.5095, 0.3467, 0.6953], ["O", 0.287, 0.4779, 0.6867], ["Ta", 0.6676, 0.5025, 0.6745], ["Si", 0.8242, 0.4843, 0.9478], ["O", 0.1726, 0.1947, 0.6961], ["Ta", 0.7465, 0.0801, 0.7171], ["N", 0.8423, 0.8432, 0.9103], ["Ta", 0.1087, 0.5774, 0.8903], ["Ta", 0.785, 0.0808, 0.7924], ["O", 0.1207, 0.0494, 0.7492], ["N", 0.8348, 0.6501, 0.9536], ["O", 0.708, 0.8454, 0.9591], ["O", 0.3711, 0.6893, 0.8183], ["Ta", 0.9952, 0.6379, 0.7233], ["O", 0.6813, 0.3652, 0.9632], ["Ta", 0.5177, 0.2156, 0.7235], ["Si", 0.482, 0.8356, 0.6584], ["N", 0.1648, 0.2882, 0.6462], ["Ta", 0.5319, 0.3929, 0.8798], ["N", 0.0324, 0.6972, 0.8993], ["Ta", 0.9292, 0.3739, 0.8207], ["Si", 0.3475, 0.0207, 0.6624], ["O", 0.8381, 0.9932, 0.6962], ["Ta", 0.8343, 0.763, 0.8064], ["Ta", 0.0141, 0.1677, 0.6707], ["O", 0.6334, 0.5416, 0.9041], ["O", 0.9689, 0.2797, 0.7037], ["O", 0.0282, 0.1508, 0.909], ["N", 0.8634, 0.2007, 0.6517], ["O", 0.3525, 0.6937, 0.6414], ["O", 0.5625, 0.3273, 0.8083], ["O", 0.947, 0.2043, 0.8137], ["N", 0.3301, 0.4075, 0.7923], ["N", 0.3847, 0.0274, 0.751], ["Ta", 0.194, 0.9569, 0.7722], ["O", 0.9692, 0.4611, 0.7406], ["O", 0.3642, 0.154, 0.96], ["Ta", 0.0226, 0.8231, 0.8694], ["O", 0.7584, 0.2035, 0.8608], ["O", 0.6458, 0.3432, 0.7543], ["O", 0.4763, 0.9808, 0.6477], ["O", 0.8273, 0.508, 0.6979], ["N", 0.2212, 0.5509, 0.9215], ["O", 0.1374, 0.3527, 0.9608], ["Ta", 0.03, 0.8361, 0.9365], ["Ta", 0.3304, 0.3094, 0.6722], ["N", 0.7244, 0.6024, 0.7849], ["N", 0.179, 0.9889, 0.9039], ["O", 0.02, 0.856, 0.7958], ["O", 0.6842, 0.6662, 0.6975], ["O", 0.376, 0.7207, 0.9632], ["N", 0.8542, 0.166, 0.7532], ["O", 0.8371, 0.4589, 0.8012], ["O", 0.032, 0.9969, 0.8597], ["O", 0.9773, 0.3638, 0.9098], ["O", 0.3959, 0.0599, 0.6955], ["Si", 0.9893, 0.3258, 0.7389], ["O", 0.15, 0.6578, 0.7054], ["Ta", 0.2277, 0.5963, 0.6755], ["Ta", 0.4363, 0.8892, 0.7613], ["Ta", 0.328, 0.8233, 0.8356], ["N", 0.3445, 0.1644, 0.6489], ["O", 0.4059, 0.7812, 0.6888], ["O", 0.2106, 0.8788, 0.6507], ["O", 0.3333, 0.6872, 0.7578], ["Si", 0.0721, 0.4257, 0.9409], ["N", 0.0029, 0.9801, 0.9583], ["Ta", 0.8438, 0.8123, 0.68], ["N", 0.0424, 0.5004, 0.655], ["O", 0.9701, 0.991, 0.6511], ["O", 0.5467, 0.1599, 0.9072]]}, "structure_after_r2scan": {"lattice_angstrom": [[9.567, 5.524, 0.0], [-9.567, 5.524, 0.0], [0.0, 0.0, 46.074]], "sites_fractional": [["Ga", 0.004, 0.5002, 0.6134], ["Ga", 0.1691, 0.8363, 0.6106], ["Ga", 0.9973, 0.9972, 0.6097], ["Ga", 0.1615, 0.327, 0.6076], ["Ga", 0.3299, 0.6645, 0.602], ["Ga", 0.3313, 0.1665, 0.6082], ["Ga", 0.4981, 0.4977, 0.6088], ["Ga", 0.6622, 0.8336, 0.609], ["Ga", 0.4989, 0.0019, 0.6056], ["Ga", 0.6687, 0.3367, 0.6094], ["Ga", 0.8305, 0.666, 0.6103], ["Ga", 0.8344, 0.1692, 0.6107], ["N", 0.1616, 0.6675, 0.5951], ["N", 0.3324, 0.0002, 0.594], ["N", 0.1626, 0.16, 0.5939], ["N", 0.3309, 0.4951, 0.5944], ["N", 0.4997, 0.8357, 0.593], ["N", 0.501, 0.3335, 0.5947], ["N", 0.6622, 0.6672, 0.5953], ["N", 0.831, 0.9998, 0.5961], ["N", 0.6677, 0.1682, 0.5956], ["N", 0.8384, 0.5033, 0.596], ["N", 0.0001, 0.8326, 0.5965], ["N", 0.9986, 0.3348, 0.595], ["Ga", 0.1629, 0.6663, 0.5527], ["Ga", 0.3324, 0.9998, 0.5522], ["Ga", 0.1659, 0.1652, 0.5523], ["Ga", 0.3332, 0.4976, 0.552], ["Ga", 0.5015, 0.8347, 0.5512], ["Ga", 0.5006, 0.3332, 0.5527], ["Ga", 0.6662, 0.6667, 0.5529], ["Ga", 0.8335, 0.0007, 0.5533], ["Ga", 0.668, 0.168, 0.5528], ["Ga", 0.8351, 0.501, 0.5537], ["Ga", 0.0001, 0.8333, 0.5535], ["Ga", 0.9995, 0.3343, 0.5531], ["N", 0.0, 0.5, 0.5387], ["N", 0.1667, 0.8333, 0.5387], ["N", 0.0, 0.0, 0.5387], ["N", 0.1667, 0.3333, 0.5387], ["N", 0.3333, 0.6667, 0.5387], ["N", 0.3333, 0.1667, 0.5387], ["N", 0.5, 0.5, 0.5387], ["N", 0.6667, 0.8333, 0.5387], ["N", 0.5, 0.0, 0.5387], ["N", 0.6667, 0.3333, 0.5387], ["N", 0.8333, 0.6667, 0.5387], ["N", 0.8333, 0.1667, 0.5387], ["Ga", 0.0, 0.5, 0.4962], ["Ga", 0.1667, 0.8333, 0.4962], ["Ga", 0.0, 0.0, 0.4962], ["Ga", 0.1667, 0.3333, 0.4962], ["Ga", 0.3333, 0.6667, 0.4962], ["Ga", 0.3333, 0.1667, 0.4962], ["Ga", 0.5, 0.5, 0.4962], ["Ga", 0.6667, 0.8333, 0.4962], ["Ga", 0.5, 0.0, 0.4962], ["Ga", 0.6667, 0.3333, 0.4962], ["Ga", 0.8333, 0.6667, 0.4962], ["Ga", 0.8333, 0.1667, 0.4962], ["N", 0.1667, 0.6667, 0.4823], ["N", 0.3333, 1.0, 0.4823], ["N", 0.1667, 0.1667, 0.4823], ["N", 0.3333, 0.5, 0.4823], ["N", 0.5, 0.8333, 0.4823], ["N", 0.5, 0.3333, 0.4823], ["N", 0.6667, 0.6667, 0.4823], ["N", 0.8333, 1.0, 0.4823], ["N", 0.6667, 0.1667, 0.4823], ["N", 0.8333, 0.5, 0.4823], ["N", 0.0, 0.8333, 0.4823], ["N", 1.0, 0.3333, 0.4823], ["Ga", 0.1667, 0.6667, 0.4399], ["Ga", 0.3333, 1.0, 0.4399], ["Ga", 0.1667, 0.1667, 0.4399], ["Ga", 0.3333, 0.5, 0.4399], ["Ga", 0.5, 0.8333, 0.4399], ["Ga", 0.5, 0.3333, 0.4399], ["Ga", 0.6667, 0.6667, 0.4399], ["Ga", 0.8333, 1.0, 0.4399], ["Ga", 0.6667, 0.1667, 0.4399], ["Ga", 0.8333, 0.5, 0.4399], ["Ga", 0.0, 0.8333, 0.4399], ["Ga", 1.0, 0.3333, 0.4399], ["N", 0.0, 0.5, 0.426], ["N", 0.1667, 0.8333, 0.426], ["N", 0.0, 0.0, 0.426], ["N", 0.1667, 0.3333, 0.426], ["N", 0.3333, 0.6667, 0.426], ["N", 0.3333, 0.1667, 0.426], ["N", 0.5, 0.5, 0.426], ["N", 0.6667, 0.8333, 0.426], ["N", 0.5, 0.0, 0.426], ["N", 0.6667, 0.3333, 0.426], ["N", 0.8333, 0.6667, 0.426], ["N", 0.8333, 0.1667, 0.426], ["Ga", 0.0, 0.5, 0.3835], ["Ga", 0.1667, 0.8333, 0.3835], ["Ga", 0.0, 0.0, 0.3835], ["Ga", 0.1667, 0.3333, 0.3835], ["Ga", 0.3333, 0.6667, 0.3835], ["Ga", 0.3333, 0.1667, 0.3835], ["Ga", 0.5, 0.5, 0.3835], ["Ga", 0.6667, 0.8333, 0.3835], ["Ga", 0.5, 0.0, 0.3835], ["Ga", 0.6667, 0.3333, 0.3835], ["Ga", 0.8333, 0.6667, 0.3835], ["Ga", 0.8333, 0.1667, 0.3835], ["N", 0.1667, 0.6667, 0.3696], ["N", 0.3333, 1.0, 0.3696], ["N", 0.1667, 0.1667, 0.3696], ["N", 0.3333, 0.5, 0.3696], ["N", 0.5, 0.8333, 0.3696], ["N", 0.5, 0.3333, 0.3696], ["N", 0.6667, 0.6667, 0.3696], ["N", 0.8333, 1.0, 0.3696], ["N", 0.6667, 0.1667, 0.3696], ["N", 0.8333, 0.5, 0.3696], ["N", 0.0, 0.8333, 0.3696], ["N", 1.0, 0.3333, 0.3696], ["H", 0.3333, 1.0, 0.3475], ["H", 0.1667, 0.1667, 0.3475], ["H", 0.3333, 0.5, 0.3475], ["H", 0.5, 0.8333, 0.3475], ["H", 0.6667, 0.6667, 0.3475], ["H", 0.6667, 0.1667, 0.3475], ["H", 0.8333, 0.5, 0.3475], ["H", 0.0, 0.8333, 0.3475], ["H", 1.0, 0.3333, 0.3475], ["Ga", 0.0003, 0.4991, 0.0002], ["Ga", 0.1732, 0.837, 0.9969], ["Ga", 0.0015, 0.9938, 0.9979], ["Ga", 0.1625, 0.3338, 0.0003], ["Ga", 0.3381, 0.6722, 0.0006], ["Ga", 0.3339, 0.1699, 0.0015], ["Ga", 0.4924, 0.5038, 0.9967], ["Ga", 0.6716, 0.8318, 0.9985], ["Ga", 0.5024, 0.999, 0.0072], ["Ga", 0.6664, 0.3355, 0.0025], ["Ga", 0.8333, 0.6603, 0.9974], ["Ga", 0.8407, 0.1659, 0.0026], ["N", 0.1701, 0.6708, 0.013], ["N", 0.3361, 0.0019, 0.0144], ["N", 0.1639, 0.1653, 0.0131], ["N", 0.3309, 0.5012, 0.014], ["N", 0.5093, 0.8363, 0.0151], ["N", 0.4988, 0.3395, 0.0134], ["N", 0.6663, 0.6631, 0.0119], ["N", 0.8354, 0.9943, 0.0145], ["N", 0.6703, 0.1667, 0.0141], ["N", 0.8354, 0.5012, 0.0152], ["N", 0.0019, 0.828, 0.0128], ["N", 0.9999, 0.3345, 0.0158], ["Ga", 0.1667, 0.6676, 0.0555], ["Ga", 0.3313, 0.9994, 0.0571], ["Ga", 0.1648, 0.1662, 0.0558], ["Ga", 0.3333, 0.4997, 0.056], ["Ga", 0.5018, 0.8321, 0.0574], ["Ga", 0.4996, 0.3356, 0.056], ["Ga", 0.6669, 0.6656, 0.055], ["Ga", 0.8337, 0.998, 0.0562], ["Ga", 0.6688, 0.1681, 0.0573], ["Ga", 0.8349, 0.5019, 0.0566], ["Ga", 0.9997, 0.832, 0.0552], ["Ga", 0.0007, 0.3344, 0.0571], ["N", 0.0, 0.5, 0.0703], ["N", 0.1667, 0.8333, 0.0703], ["N", 0.0, 0.0, 0.0703], ["N", 0.1667, 0.3333, 0.0703], ["N", 0.3333, 0.6667, 0.0703], ["N", 0.3333, 0.1667, 0.0703], ["N", 0.5, 0.5, 0.0703], ["N", 0.6667, 0.8333, 0.0703], ["N", 0.5, 0.0, 0.0703], ["N", 0.6667, 0.3333, 0.0703], ["N", 0.8333, 0.6667, 0.0703], ["N", 0.8333, 0.1667, 0.0703], ["Ga", 0.0, 0.5, 0.1127], ["Ga", 0.1667, 0.8333, 0.1127], ["Ga", 0.0, 0.0, 0.1127], ["Ga", 0.1667, 0.3333, 0.1127], ["Ga", 0.3333, 0.6667, 0.1127], ["Ga", 0.3333, 0.1667, 0.1127], ["Ga", 0.5, 0.5, 0.1127], ["Ga", 0.6667, 0.8333, 0.1127], ["Ga", 0.5, 0.0, 0.1127], ["Ga", 0.6667, 0.3333, 0.1127], ["Ga", 0.8333, 0.6667, 0.1127], ["Ga", 0.8333, 0.1667, 0.1127], ["N", 0.1667, 0.6667, 0.1266], ["N", 0.3333, 1.0, 0.1266], ["N", 0.1667, 0.1667, 0.1266], ["N", 0.3333, 0.5, 0.1266], ["N", 0.5, 0.8333, 0.1266], ["N", 0.5, 0.3333, 0.1266], ["N", 0.6667, 0.6667, 0.1266], ["N", 0.8333, 1.0, 0.1266], ["N", 0.6667, 0.1667, 0.1266], ["N", 0.8333, 0.5, 0.1266], ["N", 0.0, 0.8333, 0.1266], ["N", 1.0, 0.3333, 0.1266], ["Ga", 0.1667, 0.6667, 0.1691], ["Ga", 0.3333, 1.0, 0.1691], ["Ga", 0.1667, 0.1667, 0.1691], ["Ga", 0.3333, 0.5, 0.1691], ["Ga", 0.5, 0.8333, 0.1691], ["Ga", 0.5, 0.3333, 0.1691], ["Ga", 0.6667, 0.6667, 0.1691], ["Ga", 0.8333, 1.0, 0.1691], ["Ga", 0.6667, 0.1667, 0.1691], ["Ga", 0.8333, 0.5, 0.1691], ["Ga", 0.0, 0.8333, 0.1691], ["Ga", 1.0, 0.3333, 0.1691], ["N", 0.0, 0.5, 0.183], ["N", 0.1667, 0.8333, 0.183], ["N", 0.0, 0.0, 0.183], ["N", 0.1667, 0.3333, 0.183], ["N", 0.3333, 0.6667, 0.183], ["N", 0.3333, 0.1667, 0.183], ["N", 0.5, 0.5, 0.183], ["N", 0.6667, 0.8333, 0.183], ["N", 0.5, 0.0, 0.183], ["N", 0.6667, 0.3333, 0.183], ["N", 0.8333, 0.6667, 0.183], ["N", 0.8333, 0.1667, 0.183], ["Ga", 0.0, 0.5, 0.2255], ["Ga", 0.1667, 0.8333, 0.2255], ["Ga", 0.0, 0.0, 0.2255], ["Ga", 0.1667, 0.3333, 0.2255], ["Ga", 0.3333, 0.6667, 0.2255], ["Ga", 0.3333, 0.1667, 0.2255], ["Ga", 0.5, 0.5, 0.2255], ["Ga", 0.6667, 0.8333, 0.2255], ["Ga", 0.5, 0.0, 0.2255], ["Ga", 0.6667, 0.3333, 0.2255], ["Ga", 0.8333, 0.6667, 0.2255], ["Ga", 0.8333, 0.1667, 0.2255], ["N", 0.1667, 0.6667, 0.2394], ["N", 0.3333, 1.0, 0.2394], ["N", 0.1667, 0.1667, 0.2394], ["N", 0.3333, 0.5, 0.2394], ["N", 0.5, 0.8333, 0.2394], ["N", 0.5, 0.3333, 0.2394], ["N", 0.6667, 0.6667, 0.2394], ["N", 0.8333, 1.0, 0.2394], ["N", 0.6667, 0.1667, 0.2394], ["N", 0.8333, 0.5, 0.2394], ["N", 0.0, 0.8333, 0.2394], ["N", 1.0, 0.3333, 0.2394], ["H", 0.3333, 1.0, 0.2615], ["H", 0.1667, 0.1667, 0.2615], ["H", 0.3333, 0.5, 0.2615], ["H", 0.5, 0.8333, 0.2615], ["H", 0.6667, 0.6667, 0.2615], ["H", 0.6667, 0.1667, 0.2615], ["H", 0.8333, 0.5, 0.2615], ["H", 0.0, 0.8333, 0.2615], ["H", 1.0, 0.3333, 0.2615], ["O", 0.626, 0.3124, 0.8709], ["Ta", 0.3065, 0.0672, 0.9288], ["O", 0.1832, 0.2377, 0.8498], ["O", 0.8197, 0.6863, 0.8455], ["Ta", 0.6802, 0.1918, 0.9053], ["O", 0.7831, 0.3865, 0.9156], ["O", 0.4714, 0.5448, 0.9575], ["Ta", 0.2554, 0.5362, 0.7867], ["O", 0.6213, 0.8434, 0.6488], ["O", 0.0651, 0.7544, 0.7515], ["O", 0.4325, 0.9628, 0.8431], ["O", 0.5696, 0.9287, 0.7332], ["Si", 0.6629, 0.4166, 0.7871], ["N", 0.1929, 0.8739, 0.9556], ["Ta", 0.6743, 0.671, 0.9278], ["N", 0.2394, 0.1197, 0.7961], ["O", 0.4497, 0.4393, 0.853], ["Ta", 0.3327, 0.2796, 0.8229], ["O", 0.5542, 0.9415, 0.7891], ["N", 0.7955, 0.6712, 0.6499], ["O", 0.3855, 0.1721, 0.8518], ["N", 0.9786, 0.4762, 0.9598], ["Ta", 0.5611, 0.1638, 0.8405], ["Ta", 0.122, 0.1117, 0.8825], ["O", 0.9772, 0.4455, 0.8567], ["N", 0.6759, 0.1988, 0.7051], ["O", 0.5218, 0.6978, 0.915], ["Ta", 0.2147, 0.2265, 0.7622], ["O", 0.4876, 0.4654, 0.6493], ["O", 0.9579, 0.7751, 0.7016], ["O", 0.3668, 0.2642, 0.742], ["Ta", 0.8617, 0.0111, 0.9385], ["O", 0.1226, 0.339, 0.7506], ["O", 0.7198, 0.0666, 0.9217], ["O", 0.2546, 0.6735, 0.8684], ["N", 0.7, 0.186, 0.8123], ["Ta", 0.8292, 0.3345, 0.6725], ["O", 0.263, 0.8419, 0.7942], ["O", 0.1149, 0.7869, 0.846], ["N", 0.0721, 0.4731, 0.797], ["N", 0.7028, 0.3622, 0.65], ["Si", 0.3937, 0.6284, 0.9388], ["N", 0.3086, 0.2195, 0.9042], ["O", 0.8799, 0.1408, 0.965], ["O", 0.7634, 0.8939, 0.8019], ["N", 0.495, 0.3359, 0.6959], ["O", 0.2777, 0.4696, 0.687], ["Ta", 0.6545, 0.4942, 0.6752], ["Si", 0.8233, 0.462, 0.9477], ["O", 0.1605, 0.1858, 0.6965], ["Ta", 0.732, 0.0684, 0.7177], ["N", 0.8332, 0.7865, 0.9053], ["Ta", 0.0937, 0.5523, 0.8906], ["Ta", 0.7644, 0.0679, 0.7939], ["O", 0.101, 0.0346, 0.7491], ["N", 0.8295, 0.6282, 0.9543], ["O", 0.7064, 0.8324, 0.9575], ["O", 0.3426, 0.6695, 0.8159], ["Ta", 0.9844, 0.6268, 0.7226], ["O", 0.6832, 0.3416, 0.9638], ["Ta", 0.4985, 0.1977, 0.7252], ["Si", 0.4742, 0.8285, 0.6586], ["N", 0.1518, 0.2785, 0.6467], ["Ta", 0.4805, 0.3506, 0.8827], ["N", 0.0162, 0.6697, 0.9015], ["Ta", 0.9123, 0.3664, 0.8198], ["Si", 0.3383, 0.0122, 0.6624], ["O", 0.8251, 0.9799, 0.6967], ["Ta", 0.8058, 0.7451, 0.807], ["Ta", 0.0029, 0.1574, 0.671], ["O", 0.5963, 0.4929, 0.909], ["O", 0.9512, 0.2621, 0.7047], ["O", 0.9846, 0.1097, 0.9059], ["N", 0.8524, 0.1923, 0.6521], ["O", 0.344, 0.6876, 0.6417], ["O", 0.5382, 0.312, 0.811], ["O", 0.9296, 0.1954, 0.8133], ["N", 0.3085, 0.3904, 0.7925], ["N", 0.368, 0.0186, 0.7516], ["Ta", 0.1674, 0.9399, 0.7737], ["O", 0.9536, 0.4491, 0.7398], ["O", 0.3424, 0.1683, 0.9622], ["Ta", 0.9701, 0.7842, 0.8724], ["O", 0.6773, 0.1272, 0.8678], ["O", 0.6215, 0.3245, 0.7563], ["O", 0.4696, 0.9744, 0.648], ["O", 0.814, 0.4982, 0.6978], ["N", 0.2311, 0.5595, 0.9232], ["O", 0.1476, 0.3516, 0.9615], ["Ta", 0.0193, 0.8076, 0.9362], ["Ta", 0.3221, 0.2997, 0.6733], ["N", 0.6938, 0.585, 0.7859], ["N", 0.1292, 0.951, 0.9044], ["O", 0.9921, 0.8368, 0.7954], ["O", 0.6747, 0.6556, 0.698], ["O", 0.3934, 0.7315, 0.9638], ["N", 0.8346, 0.1561, 0.7544], ["O", 0.8115, 0.4447, 0.8019], ["O", 0.0115, 0.9615, 0.8564], ["O", 0.0021, 0.3659, 0.9105], ["O", 0.3826, 0.0486, 0.6957], ["Si", 0.971, 0.3121, 0.7397], ["O", 0.1449, 0.6539, 0.7059], ["Ta", 0.2201, 0.5901, 0.676], ["Ta", 0.4156, 0.8771, 0.762], ["Ta", 0.2806, 0.7886, 0.8353], ["N", 0.3352, 0.156, 0.649], ["O", 0.4014, 0.7753, 0.6892], ["O", 0.2038, 0.8691, 0.6505], ["O", 0.3172, 0.6753, 0.7564], ["Si", 0.0872, 0.428, 0.9413], ["N", 0.9857, 0.9557, 0.9571], ["Ta", 0.8335, 0.8042, 0.6803], ["N", 0.0349, 0.4938, 0.6554], ["O", 0.9597, 0.9813, 0.6511], ["O", 0.486, 0.1033, 0.9159]]}, "definitions": "The barrier for holes is the channel's valence edge less the insulator's, and that for electrons is the insulator's conduction edge less the channel's. By our own rule, the glass's valence edge passes over one filled level for every 20 anions, which in oxides usually puts it 0.2 to 0.7 eV under the highest, and with nitrogen can put it further. Its conduction edge passes over up to as many empty levels that are spread over fewer than ten atoms.", "run_times": ["r²SCAN and HSE06 on the channel's crystal (4 atoms): 11 s on 16 vCPUs (Intel Xeon).", "melt, quench and vibrations of the glass with PET-MAD, 6 runs (108 atoms): 2,252 to 3,412 s each on 4 vCPUs (AMD EPYC).", "r²SCAN relaxation of the glass in the DFT code, 6 runs (108 atoms): 176 to 829 s each on 16 vCPUs (AMD EPYC, Intel Xeon).", "levels of the glass in the DFT code, once with HSE06 and twice with dielectric-dependent PBE0, 6 runs (108 atoms): 204 to 554 s each on 16 vCPUs (AMD EPYC, Intel Xeon).", "melt and quench of the insulator on the channel with PET-MAD, 10 runs (284 atoms): 505 to 2,742 s each on 16 vCPUs (AMD EPYC, Intel Xeon).", "r²SCAN relaxation of the stack in the DFT code, 10 runs (374 atoms): 469 to 1,177 s each on 16 vCPUs (Intel Xeon)."]}